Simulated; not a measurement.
{"formula": "Cs10Te4S", "space_group": "I4/m", "property": "electric field gradients and quadrupole couplings", "method": {"name": "r²SCAN+rVV10", "program": "dft", "known_error": "In our tests on 74 crystals, 83 quadrupole couplings of various elements lay typically 10% from the measured ones, and within 25% four times in five, though small ones can be far off."}, "notes": ["The gradients are for atoms at rest. Vzz is the tensor's principal value of largest size. A coupling is the size of eQVzz/h, for the isotope's tabulated quadrupole moment Q (Stone, IAEA, INDC(NDS)-0833, 2021). A site's number counts its element's sites in the structure's order.", "Spin–orbit coupling is left out, which can move the gradients at and beside Te. In our tests it moved some heavy elements' by next to nothing, and Bi's in Bi₂Se₃ by over half.", "The remaining notes are on the crystal's structure and ground state.", "The gap in r²SCAN+rVV10 is typically 20 to 30% too narrow, by our tests.", "With spin–orbit coupling a gap in r²SCAN+rVV10 is usually too narrow, so it needn't be nearer the real one than the gap without."], "caution": "Some of these results are doubtful; see the notes after them.", "values": {"sites": {"Cs1": {"Vzz_1e21_V_per_m2": 0.84, "asymmetry": 0.0, "isotope": "133Cs", "quadrupole_coupling_size_MHz": 0.069, "highest_NQR_line_MHz": 0.015}, "Cs2": {"Vzz_1e21_V_per_m2": -2.78, "asymmetry": 0.3, "isotope": "133Cs", "quadrupole_coupling_size_MHz": 0.23, "highest_NQR_line_MHz": 0.049}, "Te": {"Vzz_1e21_V_per_m2": 0.68, "asymmetry": 0.87}, "S": {"Vzz_1e21_V_per_m2": 0.041, "asymmetry": 0.0, "Vzz_axis": "along c", "isotope": "33S", "quadrupole_coupling_size_MHz": 0.068, "highest_NQR_line_MHz": 0.034}}}, "structure": {"cell": {"a": 13.737, "c": 8.715}, "sites": [["Cs", "4d", 0, 0.5, 0.25], ["Cs", "16i", 0.0948, 0.1906, 0.2363], ["Te", "8h", 0.2039, 0.3986, 0], ["S", "2a", 0, 0, 0]], "relaxed_in": "r²SCAN+rVV10", "starting_structure": "a calculated one from the Alexandria database"}, "ground_state": {"method": "r²SCAN+rVV10", "program": "dft", "energy_above_hull_meV_per_atom": 27, "magnetic_order": "none"}, "notes_on_the_results": {"notes": ["By Löwdin's projections, S's p orbital along the axis of Vzz holds 1.61 electrons, and the two across it 1.62 each on average. These counts move charge from anions to cations, so they compare only between sites with like neighbours, and to about 0.03 electron. In our tests an imbalance of under 0.2 electron followed the gradient poorly.", "Where the asymmetry is near 1, Vzz's sign and axis say little."]}, "run_times": {"this_property": ["r²SCAN+rVV10 single point with electric field gradients (15 atoms, 45 k-points): 67 s on 4 vCPUs (Intel Xeon).", "r²SCAN+rVV10 single point (15 atoms, 45 k-points): 66 s on 4 vCPUs (Intel Xeon).", "Together these used 8.9 vCPU-minutes."]}}